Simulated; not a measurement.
{"formula": "CsVHP3O10", "space_group": "C2/c", "property": "effective masses", "method": {"name": "r²SCAN+U without spin–orbit coupling or phonons, as the bare bands' conductivity masses, averaged over each edge's carriers at 300 K", "program": "The DFT code and BoltzTraP2 26.3.1"}, "notes": ["A carrier's mass is the harmonic mean over directions.", "The distance to the next band is the least at one k-point, among the states within 0.1 eV of the edge.", "The moments are held in their order, which a real crystal may have lost at 300 K. Another order, even of nearly the same energy, can halve or double a heavy mass.", "Values are capped at 50 mₑ. A heavier mass is only rough, and the interpolation's noise can make it far too light.", "These masses can depend strongly on the U, and with the same U two codes differed by a quarter in one of our tests. Real carriers in such a crystal may hop as small polarons, which are left out.", "Coordinates of k are in the reciprocal axes of the conventional cell.", "The remaining notes are on the crystal's structure and ground state.", "In our tests on oxides, the gap in r²SCAN with a U missed measured ones by 0.5 eV on average, and was about as often too wide as too narrow.", "r²SCAN+U can choose the wrong magnetic order, or give one to a crystal that really has none."], "caution": "Some of these results are doubtful; see the notes after them.", "values": {"electron_mass_mₑ": "over 50", "electron_masses_by_direction_mₑ": {"along b": 34, "along c": 42, "normal to the bc plane": "over 50"}, "electron_density_of_states_mass_mₑ": 15, "effective_density_of_conduction_states_at_300_K_per_cm3": 1.5e+21, "conduction_bottom_at": "zone-boundary point k = (1, 0, 0)", "distance_to_the_next_conduction_band_of_its_spin_eV": 1.25, "hole_mass_mₑ": 24, "hole_masses_by_direction_mₑ": {"at 2° from a": 12, "along b": 24, "at 2° from the normal to the ab plane": "over 50"}, "hole_density_of_states_mass_mₑ": 14, "effective_density_of_valence_states_at_300_K_per_cm3": 1.4e+21, "valence_top_at": "zone-boundary point k = (1, 0, −0.5)", "distance_to_the_next_valence_band_of_its_spin_eV": 0.11}, "structure": {"cell": {"a": 12.144, "b": 8.787, "c": 9.018, "beta": 110.63}, "sites": [["Cs", "4e", 0, 0.0599, 0.25], ["V", "4c", 0.25, 0.25, 0], ["H", "4d", 0.25, 0.25, 0.5], ["P", "4e", 0, 0.6247, 0.25], ["P", "8f", 0.2068, 0.4395, 0.301], ["O", "8f", 0.0718, 0.287, 0.8933], ["O", "8f", 0.0827, 0.4854, 0.6955], ["O", "8f", 0.1753, 0.3197, 0.401], ["O", "8f", 0.2138, 0.065, 0.1013], ["O", "8f", 0.2407, 0.125, 0.8139]], "relaxed_in": "r²SCAN+U (U = 1 eV on V)", "starting_structure": "a calculated one from the Materials Project"}, "ground_state": {"method": "r²SCAN+U", "program": "dft", "energy_above_hull_meV_per_atom": 0, "magnetic_order": "antiferromagnetic"}, "notes_on_the_results": {"notes": ["Electrons, whose edge lies at the zone-boundary point k = (1, 0, 0): 33.6 mₑ along b, 41.9 along c and 700 normal to the bc plane, with a harmonic mean of 55. Their density-of-states mass, with all bands and valleys, is 15.0 mₑ. At the edge's own wavevector, the next band of its spin lies 1.29 eV higher. Among the states within 0.1 eV of the edge, that vertical distance falls to about 1.25 eV.", "Holes, whose edge lies at the zone-boundary point k = (1, 0, −0.5): 12.4 mₑ at 2° from a, 23.9 along b and 260 at 2° from the normal to the ab plane, with a harmonic mean of 23.8. Their density-of-states mass, with all bands and valleys, is 14.3 mₑ. At the edge's own wavevector, the next band of its spin lies 0.19 eV lower. Among the states within 0.1 eV of the edge, that vertical distance falls to about 0.11 eV.", "The gap of these bands, 1.83 eV, is well under HSE06's, 3.46, but HSE06 can overstate the gaps of such compounds, so either may be the nearer."], "on_the_method": {"known_error": "We have no test on magnets or on bands as narrow as its electrons' and holes', whose masses depend strongly on the functional and the U, and whose real carriers often hop as small polarons."}}, "run_times": {"this_property": ["r²SCAN+U single point with band energies, 4 runs (32 atoms, 84 k-points, spin-polarised): from 53 s (bands at 74 k-points) to 2.1 min (bands at 320 k-points) on 16 vCPUs (AMD EPYC), summing to 6.2 min.", "BoltzTraP2, band interpolation and Boltzmann transport (32 atoms, 6 bands, 132 irreducible k-points): 5 s on 4 vCPUs (AMD EPYC).", "Together these used 99 vCPU-minutes."]}}